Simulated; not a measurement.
{"material": "amorphous SiO₂/largely crystalline HfO₂ with an oxide layer of Mg, at 3.6×10¹⁴ cations/cm²", "family": "thinner and thicker dipole layers between amorphous silica and largely crystalline hafnia", "design": {"dopant": "Mg", "codopant": null, "share": 50, "cations": 4}, "added_cations_1e14_per_cm2": {"Mg": 3.63}, "method": "Learned potentials made this structure. NEP89 quenched the two films, and PET-MAD relaxed them, and then, with every mass set to 25 u, melted the middle of the stack at 5000 K, held it at 3200 K for 4.5 ps, cooled it to 1400 K in 9 ps and then to 100 K, and relaxed it. r²SCAN at 500 eV (PAW, Γ point, dipole correction) then relaxed it for up to 12 steps, towards 0.12 eV/Å. Atoms tagged 0 stayed where the potentials put them, and those tagged 2 moved as one body. The undoped stacks' and crystalline oxides' values were calculated beforehand in the DFT code, with the same PAW files. A threshold shift is the vacuum step of a blank, which is the same stack with a layer of HfO₂, less this stack's. The blank's layer has as many cations as this one. What HSE06 adds to the blank is taken from a blank with eight. No cell was tested for whether bonds still join the silica to the hafnia.", "check_against_measurements": "At this dose the method failed its check. With La, Al and Y, mean shifts from the blank were 0.165 V off, where predicting no shift gives 0.166, though the three came out in the measured order. From the stack with no layer, which wasn't the check's zero, they were 0.05 V off. The measured values were interpolated or scaled from other doses, and the other elements and quantities are unchecked at this one. Measured with Mg alone, in other stacks: −0.2 V (Ritzenthaler et al., ICICDT 2015) and −0.5 V (Sato et al., VLSI Symposium 2008), both at unknown doses.", "limits": "There is no silicon channel, gate metal or fixed charge, and the layer was put at the interface by hand. The potentials have no explicit long-range electrostatics. PET-MAD's energies favour large dipoles more than r²SCAN's do, so it probably exaggerates differences between layers. The slab's free faces can set its gap. The melt's height is fixed by an assumed volume for each oxide, which the added thickness mostly repeats.", "note": "This is one small glass. Its step scatters from glass to glass by 0.6 to 1.2 V, depending on the layer, so only the mean of many is a prediction. A state's shares are as the DFT code divides it among the atoms, and another division would give other shares.", "zero_of_the_shifts": "The blank only adds HfO₂ to HfO₂, which should shift nothing, yet its vacuum step lies 0.21 ± 0.05 V from that of the stack with no layer, for an unknown cause. So the zero of these shifts is unsure by about that much, and those from the blank were mostly more negative than the measured ones.", "threshold_shift_of_all_cells_V": {"mean": -0.235, "standard_error": 0.078, "cells": 127, "mean_from_the_stack_with_no_layer": -0.021}, "r2SCAN": {"vacuum_step_hafnia_less_silica_eV": 0.092, "slab_gap_eV": 2.817, "highest_filled_state_shares": {"O": 0.94, "Si": 0.04, "Hf": 0.01, "Mg": 0.02}, "lowest_empty_state_shares": {"O": 0.55, "Si": 0.44, "Hf": 0.0, "Mg": 0.01}, "threshold_shift_V": -1.986, "largest_force_left_eV_per_angstrom": 0.119, "dopants": {"Mg": {"effective_coordination_number": 4.14, "oxygen_bond_angstrom": 2.01, "share_of_its_oxygens_on_Si": 0.75, "share_of_its_oxygens_on_Hf": 0.5}}, "Si_O_Si_bridges": 40, "oxygens_on_one_Si": 14, "O_O_bonds": 0}, "structure_from_the_learned_potentials": {"cell_angstrom": [10.5, 10.5, 27.0], "elements": "O O O Si O Si O Si O O O Si Si O Si O Si O O Si O O O Si Si O O O Si Si O Si O Si O Si O Si O Si O O Si O Si O O O O Si O O O O O O O O O O Si O Si O Si O O O O O Si O O O O O Hf O Hf Hf Hf Hf O O O O Hf O O Hf O O Hf O O Hf O O Hf O O O Hf O O O O Hf O Hf Hf O O O Hf O Hf O Hf O Hf O O Hf O O O O O O O O O O Hf Hf O Hf O Hf O O Hf O Mg Mg O O Mg Mg O O", "tags": "00010110010111000001011011011100011010101001101101001010110000110101000111112111221121212222221222112111212122122211121211122221211211212212211211111111", "positions_angstrom": [[5.747, 2.725, 7.498], [1.735, 3.892, 5.529], [0.318, 4.396, 7.675], [6.126, 3.286, 8.933], [6.294, 5.914, 7.358], [3.843, 5.713, 14.013], [10.442, 4.983, 10.161], [0.259, 4.372, 6.048], [9.318, 0.576, 5.267], [4.073, 9.553, 12.232], [5.131, 6.697, 5.262], [0.088, 9.731, 13.382], [1.089, 4.694, 9.1], [1.732, 1.542, 11.259], [8.843, 1.992, 5.927], [10.344, 5.91, 5.645], [7.461, 5.685, 8.46], [9.013, 8.357, 5.907], [1.593, 8.544, 7.631], [6.671, 7.786, 10.676], [6.5, 4.325, 5.307], [5.861, 8.85, 9.632], [10.212, 0.439, 12.379], [5.953, 2.95, 5.908], [2.19, 7.698, 8.818], [5.72, 7.487, 11.929], [3.918, 0.04, 8.494], [1.729, 6.254, 8.896], [8.967, 7.403, 12.454], [4.45, 9.029, 8.9], [9.634, 3.344, 5.438], [9.035, 6.769, 6.109], [1.346, 0.962, 8.3], [10.243, 4.73, 11.777], [2.604, 5.538, 15.05], [6.416, 5.857, 5.728], [10.403, 8.258, 12.61], [2.049, 9.017, 6.149], [5.197, 3.111, 10.119], [10.226, 0.905, 8.33], [6.961, 6.463, 9.761], [4.352, 7.884, 7.6], [3.193, 3.701, 6.257], [2.289, 3.828, 9.568], [4.714, 8.338, 12.971], [0.735, 9.336, 5.291], [3.188, 8.409, 9.801], [3.605, 7.15, 13.313], [9.304, 1.963, 7.496], [3.983, 2.937, 13.732], [8.743, 6.346, 7.682], [9.842, 10.011, 7.604], [9.01, 5.83, 11.964], [4.4, 3.028, 5.344], [8.104, 8.228, 11.278], [3.531, 5.275, 6.738], [2.62, 2.76, 14.626], [0.827, 5.183, 12.831], [7.236, 1.981, 5.592], [2.794, 10.474, 6.256], [9.833, 9.723, 6.004], [7.792, 6.409, 5.154], [0.128, 1.616, 11.326], [10.014, 3.074, 11.792], [3.943, 6.858, 6.364], [9.895, 1.168, 9.886], [7.516, 4.09, 8.777], [8.407, 7.385, 13.93], [2.828, 7.73, 5.551], [3.059, 2.506, 7.379], [2.815, 0.906, 7.609], [3.992, 1.944, 12.495], [1.151, 10.376, 17.04], [3.768, 0.135, 16.263], [0.686, 7.783, 15.885], [9.208, 8.01, 18.022], [0.395, 5.616, 21.416], [3.873, 4.442, 12.991], [5.85, 4.026, 16.17], [0.274, 1.437, 17.761], [2.146, 8.281, 20.311], [7.394, 5.617, 21.416], [7.531, 2.778, 16.221], [0.214, 2.716, 16.218], [7.395, 6.869, 19.832], [5.549, 5.568, 17.67], [9.144, 8.28, 20.314], [5.588, 0.305, 17.964], [7.392, 4.145, 20.028], [5.641, 3.03, 20.318], [0.393, 9.396, 20.028], [9.142, 4.469, 21.843], [7.395, 0.365, 21.422], [7.392, 1.619, 19.84], [5.56, 8.084, 18.193], [0.394, 0.364, 21.422], [5.648, 9.718, 21.843], [2.144, 4.467, 21.846], [9.124, 4.062, 16.636], [0.196, 5.228, 16.001], [7.397, 9.398, 20.025], [7.214, 7.949, 16.302], [7.366, 6.574, 17.749], [3.916, 3.487, 16.742], [5.639, 1.661, 21.794], [7.57, 5.317, 16.052], [2.142, 6.909, 21.784], [0.454, 6.674, 17.635], [5.644, 6.912, 21.786], [3.893, 5.617, 21.414], [1.979, 3.878, 16.164], [3.89, 4.144, 20.026], [9.142, 9.716, 21.846], [9.145, 1.659, 21.794], [2.165, 9.238, 15.885], [2.163, 5.43, 17.717], [5.464, 9.328, 16.464], [2.141, 1.657, 21.797], [8.831, 9.264, 16.321], [5.641, 4.471, 21.84], [4.031, 1.675, 17.679], [9.161, 5.481, 18.066], [1.663, 9.834, 13.92], [2.142, 3.027, 20.321], [0.394, 6.868, 19.831], [3.894, 6.87, 19.831], [2.146, 9.715, 21.841], [2.097, 7.974, 18.212], [9.146, 6.91, 21.788], [9.091, 0.233, 17.721], [9.69, 9.878, 14.695], [0.394, 1.617, 19.839], [2.096, 2.456, 18.109], [5.779, 2.793, 18.139], [9.142, 3.029, 20.32], [3.79, 6.681, 17.76], [3.891, 1.618, 19.839], [5.647, 8.281, 20.312], [5.24, 5.658, 14.862], [3.896, 0.364, 21.421], [3.898, 9.397, 20.028], [9.103, 2.759, 18.25], [7.341, 1.358, 17.665], [0.394, 4.144, 20.029], [2.822, 0.416, 12.548], [0.816, 6.302, 14.402], [5.326, 2.891, 14.624], [3.786, 7.995, 16.234], [6.74, 6.934, 14.651], [3.265, 2.907, 10.933], [5.557, 8.622, 14.345], [7.194, 10.443, 16.114]]}, "structure_after_r2SCAN": {"cell_angstrom": [10.5, 10.5, 27.0], "elements": "O O O Si O Si O Si O O O Si Si O Si O Si O O Si O O O Si Si O O O Si Si O Si O Si O Si O Si O Si O O Si O Si O O O O Si O O O O O O O O O O Si O Si O Si O O O O O Si O O O O O Hf O Hf Hf Hf Hf O O O O Hf O O Hf O O Hf O O Hf O O Hf O O O Hf O O O O Hf O Hf Hf O O O Hf O Hf O Hf O Hf O O Hf O O O O O O O O O O Hf Hf O Hf O Hf O O Hf O Mg Mg O O Mg Mg O O", "tags": "00010110010111000001011011011100011010101001101101001010110000110101000111112111221121212222221222112111212122122211121211122221211211212212211211111111", "positions_angstrom": [[5.747, 2.725, 7.498], [1.735, 3.892, 5.529], [0.318, 4.396, 7.675], [6.098, 3.32, 8.935], [6.294, 5.914, 7.358], [3.483, 5.48, 13.796], [10.177, 4.594, 10.123], [0.259, 4.372, 6.048], [9.318, 0.576, 5.267], [3.64, 9.36, 12.118], [5.131, 6.697, 5.262], [-0.156, 9.547, 13.336], [0.931, 4.725, 9.155], [1.47, 1.689, 11.266], [8.843, 1.992, 5.927], [10.344, 5.91, 5.645], [7.461, 5.685, 8.46], [9.013, 8.357, 5.907], [1.593, 8.544, 7.631], [6.493, 7.746, 10.642], [6.5, 4.325, 5.307], [5.781, 8.861, 9.618], [10.105, 0.2, 12.226], [5.953, 2.95, 5.908], [1.946, 7.709, 8.911], [5.429, 7.369, 11.766], [3.918, 0.04, 8.494], [1.163, 6.422, 9.134], [8.705, 7.249, 12.432], [4.371, 8.994, 8.874], [9.634, 3.344, 5.438], [9.035, 6.769, 6.109], [1.346, 0.962, 8.3], [9.901, 4.516, 11.742], [2.255, 5.321, 14.844], [6.416, 5.857, 5.728], [10.166, 8.03, 12.634], [2.049, 9.017, 6.149], [5.117, 3.201, 10.085], [10.226, 0.905, 8.33], [6.894, 6.458, 9.726], [4.352, 7.884, 7.6], [3.193, 3.701, 6.257], [2.293, 4.083, 9.551], [4.342, 8.144, 12.803], [0.735, 9.336, 5.291], [3.114, 8.321, 9.75], [3.28, 6.891, 13.043], [9.304, 1.963, 7.496], [3.67, 2.684, 13.56], [8.743, 6.346, 7.682], [9.842, 10.011, 7.604], [8.728, 5.702, 11.859], [4.4, 3.028, 5.344], [7.888, 8.179, 11.324], [3.531, 5.275, 6.738], [2.271, 2.496, 14.39], [0.505, 4.987, 12.753], [7.236, 1.981, 5.592], [2.794, 10.474, 6.256], [9.833, 9.723, 6.004], [7.792, 6.409, 5.154], [-0.119, 1.544, 11.335], [9.571, 2.883, 11.866], [3.943, 6.858, 6.364], [9.774, 1.102, 9.848], [7.516, 4.09, 8.777], [8.103, 7.209, 13.893], [2.828, 7.73, 5.551], [3.059, 2.506, 7.379], [2.815, 0.906, 7.609], [3.799, 1.722, 12.308], [0.897, 10.192, 17.038], [3.396, -0.107, 16.072], [0.217, 7.622, 15.724], [8.791, 7.771, 17.811], [-0.017, 5.385, 21.194], [3.514, 4.187, 12.778], [5.479, 3.785, 15.999], [-0.12, 1.231, 17.556], [1.734, 8.05, 20.089], [6.982, 5.386, 21.194], [7.159, 2.549, 16.017], [-0.166, 2.5, 15.99], [6.983, 6.638, 19.61], [5.158, 5.332, 17.466], [8.732, 8.049, 20.092], [5.203, 0.084, 17.761], [6.98, 3.914, 19.806], [5.229, 2.798, 20.096], [-0.019, 9.164, 19.806], [8.73, 4.238, 21.621], [6.983, 0.134, 21.2], [6.98, 1.388, 19.618], [5.154, 7.845, 17.991], [-0.018, 0.133, 21.2], [5.236, 9.486, 21.621], [1.732, 4.236, 21.624], [8.744, 3.834, 16.414], [-0.183, 5.03, 15.793], [6.985, 9.167, 19.803], [6.803, 7.713, 16.122], [6.977, 6.34, 17.553], [3.52, 3.266, 16.52], [5.227, 1.43, 21.572], [7.182, 5.098, 15.841], [1.73, 6.678, 21.562], [0.038, 6.434, 17.437], [5.232, 6.681, 21.564], [3.481, 5.386, 21.192], [1.596, 3.648, 15.941], [3.478, 3.913, 19.804], [8.73, 9.485, 21.624], [8.733, 1.428, 21.572], [1.81, 8.98, 15.884], [1.761, 5.208, 17.498], [5.089, 9.1, 16.284], [1.729, 1.426, 21.575], [8.44, 8.998, 16.089], [5.229, 4.24, 21.618], [3.623, 1.443, 17.47], [8.769, 5.237, 17.855], [1.378, 9.64, 13.906], [1.73, 2.796, 20.099], [-0.018, 6.637, 19.609], [3.482, 6.638, 19.608], [1.734, 9.484, 21.619], [1.708, 7.761, 17.95], [8.734, 6.679, 21.566], [8.728, -0.004, 17.452], [9.332, 9.79, 14.539], [-0.018, 1.386, 19.617], [1.694, 2.287, 17.885], [5.378, 2.557, 17.902], [8.73, 2.798, 20.098], [3.413, 6.416, 17.554], [3.479, 1.387, 19.617], [5.235, 8.05, 20.09], [4.876, 5.407, 14.634], [3.484, 0.133, 21.199], [3.486, 9.166, 19.805], [8.7, 2.532, 18.026], [6.964, 1.115, 17.445], [-0.018, 3.913, 19.807], [2.491, 0.319, 12.491], [0.476, 6.167, 14.267], [4.984, 2.648, 14.465], [3.43, 7.728, 16.029], [6.373, 6.689, 14.488], [3.11, 3.02, 10.948], [5.188, 8.387, 14.169], [6.809, 10.198, 15.9]]}, "run_times": ["melt and quench of 2 cells with the learned potential PET-MAD, 64 runs (152 atoms): 2,771 to 5,399 s each on 4 vCPUs (AMD EPYC, Intel Xeon).", "r²SCAN relaxation, 128 runs (152 atoms): 72 to 537 s each on 16 vCPUs (AMD EPYC, Intel Xeon).", "HSE06 single point, 4 runs (152 atoms): 340 to 747 s each on 16 vCPUs (AMD EPYC, Intel Xeon)."]}